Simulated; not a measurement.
{"material": "amorphous P₀.₈Ta₀.₂O₂.₅ on 4H-SiC", "family": "amorphous insulators on GaN and silicon carbide", "design": {"channel": "4H-SiC", "host": "P", "guest": "Ta", "share": 0.2, "nitrogen": 0}, "what": "one periodic stack of amorphous P₀.₈Ta₀.₂O₂.₅ and 4H-SiC(0001), with two interfaces", "formula": "Ta6C120H24O87P24Si120", "method": "Quenched from the melt with the learned potential PET-MAD, and partly relaxed in r²SCAN with the channel's inner planes held. The barriers use this stack's line-up, HSE06 edges for the channel, and dielectric-dependent PBE0 edges for the vibrating glass. The channel is two mirrored halves, whose backs are capped with hydrogen and face each other across a gap.", "check_against_measurements": {"summary": "Barriers for holes were compared with 18 photoemission values from three groups, mostly of simple oxides on GaN. A change of insulator within one group's values was 0.63 eV off, against 1.03 eV for predicting no change, but among the metal oxides alone it was hardly better than predicting no change. Barriers for electrons failed the same check (1.6 eV off, no better than no change), and oxynitrides, the interface's own dipole and the other properties are unchecked.", "properties": {"barrier for holes": {"bar": "missed, with an error in a change of 0.63 eV, where 0.5 was allowed and predicting no change gives 1.03", "least_change_taken_as_resolved": "0.65 eV"}}, "failed": {"barrier for electrons": "an error in a change of 1.63 eV, against a bar of 0.50 and 1.60 for predicting no change"}}, "known_limit": "Against 12 measured cases on GaN and SiC, ten of this method's conduction edges were within about 0.8 eV, as often high as low. MgO's was about 3 eV too low, and that of an oxide of Al and Ti 1.5 eV too high. So a change in the barrier for electrons between insulators was no better than predicting none.", "caveats": ["By our own rule, a cell is partly crystallised if its cations' strongest Bragg peak is over half a perfect crystal's. Glassy ones have 0.15 to 0.4 of it, and some lie between.", "The hybrid's gaps of these glasses can miss those of real films by about 2 eV either way. Silica's is 9.9 eV against a measured 8.9 (Afanas'ev and Stesmans, 2000), and MgO's barriers on GaN are 2.3 eV for holes and 0.1 for electrons, against a measured 1.2 and 2.8 (Supardan and colleagues, 2019)."], "quench_ps": 13.8, "partly_crystallised": false, "strongest_bragg_peak_of_the_cations": 0.271, "barriers_ev": {"electrons": 3.041, "holes": 1.183}, "r2scan_gap_at_one_k_point_ev": 1.705, "largest_force_left_ev_angstrom": 0.448, "structure_from_learned_potential": {"lattice_angstrom": [[9.228, 5.328, 0.0], [-9.228, 5.328, 0.0], [0.0, 0.0, 50.956]], "sites_fractional": [["Si", 0.0052, 0.5064, 0.5379], ["Si", 0.1677, 0.8293, 0.5384], ["Si", 0.9962, 0.9957, 0.5379], ["Si", 0.1625, 0.3335, 0.5388], ["Si", 0.3291, 0.6646, 0.5375], ["Si", 0.3374, 0.1706, 0.5376], ["Si", 0.499, 0.4974, 0.5365], ["Si", 0.6692, 0.8326, 0.5372], ["Si", 0.5018, 0.0009, 0.5389], ["Si", 0.664, 0.3358, 0.536], ["Si", 0.8337, 0.6693, 0.537], ["Si", 0.8332, 0.1716, 0.5368], ["C", 0.1679, 0.6682, 0.5239], ["C", 0.3344, 0.0008, 0.527], ["C", 0.1654, 0.1656, 0.5274], ["C", 0.3317, 0.4979, 0.5261], ["C", 0.5011, 0.8335, 0.5268], ["C", 0.4986, 0.3335, 0.5235], ["C", 0.6653, 0.6654, 0.5249], ["C", 0.8334, 0.0026, 0.5255], ["C", 0.665, 0.1676, 0.5255], ["C", 0.8342, 0.5018, 0.5261], ["C", 0.0022, 0.8337, 0.5254], ["C", 0.0, 0.336, 0.5254], ["Si", 0.1666, 0.6669, 0.4879], ["Si", 0.3336, 1.0, 0.4889], ["Si", 0.1663, 0.1665, 0.4889], ["Si", 0.3325, 0.4993, 0.4885], ["Si", 0.5001, 0.8336, 0.4888], ["Si", 0.4995, 0.3332, 0.4874], ["Si", 0.6662, 0.6662, 0.488], ["Si", 0.8334, 0.0006, 0.4882], ["Si", 0.6659, 0.1665, 0.4882], ["Si", 0.8338, 0.5007, 0.4885], ["Si", 0.0007, 0.8333, 0.4884], ["Si", 0.0004, 0.3342, 0.4883], ["C", 0.1667, 0.5, 0.4761], ["C", 0.3333, 0.8333, 0.4761], ["C", 0.1667, 1.0, 0.4761], ["C", 0.3333, 0.3333, 0.4761], ["C", 0.5, 0.6667, 0.4761], ["C", 0.5, 0.1667, 0.4761], ["C", 0.6667, 0.5, 0.4761], ["C", 0.8333, 0.8333, 0.4761], ["C", 0.6667, 1.0, 0.4761], ["C", 0.8333, 0.3333, 0.4761], ["C", 0.0, 0.6667, 0.4761], ["C", 0.0, 0.1667, 0.4761], ["Si", 0.1667, 0.5, 0.439], ["Si", 0.3333, 0.8333, 0.439], ["Si", 0.1667, 1.0, 0.439], ["Si", 0.3333, 0.3333, 0.439], ["Si", 0.5, 0.6667, 0.439], ["Si", 0.5, 0.1667, 0.439], ["Si", 0.6667, 0.5, 0.439], ["Si", 0.8333, 0.8333, 0.439], ["Si", 0.6667, 1.0, 0.439], ["Si", 0.8333, 0.3333, 0.439], ["Si", 0.0, 0.6667, 0.439], ["Si", 0.0, 0.1667, 0.439], ["C", 0.1667, 0.6667, 0.4266], ["C", 0.3333, 0.0, 0.4266], ["C", 0.1667, 0.1667, 0.4266], ["C", 0.3333, 0.5, 0.4266], ["C", 0.5, 0.8333, 0.4266], ["C", 0.5, 0.3333, 0.4266], ["C", 0.6667, 0.6667, 0.4266], ["C", 0.8333, 0.0, 0.4266], ["C", 0.6667, 0.1667, 0.4266], ["C", 0.8333, 0.5, 0.4266], ["C", 0.0, 0.8333, 0.4266], ["C", 0.0, 0.3333, 0.4266], ["Si", 0.1667, 0.6667, 0.3896], ["Si", 0.3333, 0.0, 0.3896], ["Si", 0.1667, 0.1667, 0.3896], ["Si", 0.3333, 0.5, 0.3896], ["Si", 0.5, 0.8333, 0.3896], ["Si", 0.5, 0.3333, 0.3896], ["Si", 0.6667, 0.6667, 0.3896], ["Si", 0.8333, 0.0, 0.3896], ["Si", 0.6667, 0.1667, 0.3896], ["Si", 0.8333, 0.5, 0.3896], ["Si", 0.0, 0.8333, 0.3896], ["Si", 0.0, 0.3333, 0.3896], ["C", 1.0, 0.5, 0.3773], ["C", 0.1667, 0.8333, 0.3773], ["C", 0.0, 0.0, 0.3773], ["C", 0.1667, 0.3333, 0.3773], ["C", 0.3333, 0.6667, 0.3773], ["C", 0.3333, 0.1667, 0.3773], ["C", 0.5, 0.5, 0.3773], ["C", 0.6667, 0.8333, 0.3773], ["C", 0.5, 1.0, 0.3773], ["C", 0.6667, 0.3333, 0.3773], ["C", 0.8333, 0.6667, 0.3773], ["C", 0.8333, 0.1667, 0.3773], ["Si", 1.0, 0.5, 0.3402], ["Si", 0.1667, 0.8333, 0.3402], ["Si", 0.0, 0.0, 0.3402], ["Si", 0.1667, 0.3333, 0.3402], ["Si", 0.3333, 0.6667, 0.3402], ["Si", 0.3333, 0.1667, 0.3402], ["Si", 0.5, 0.5, 0.3402], ["Si", 0.6667, 0.8333, 0.3402], ["Si", 0.5, 1.0, 0.3402], ["Si", 0.6667, 0.3333, 0.3402], ["Si", 0.8333, 0.6667, 0.3402], ["Si", 0.8333, 0.1667, 0.3402], ["C", 0.1667, 0.6667, 0.3278], ["C", 0.3333, 0.0, 0.3278], ["C", 0.1667, 0.1667, 0.3278], ["C", 0.3333, 0.5, 0.3278], ["C", 0.5, 0.8333, 0.3278], ["C", 0.5, 0.3333, 0.3278], ["C", 0.6667, 0.6667, 0.3278], ["C", 0.8333, 0.0, 0.3278], ["C", 0.6667, 0.1667, 0.3278], ["C", 0.8333, 0.5, 0.3278], ["C", 0.0, 0.8333, 0.3278], ["C", 0.0, 0.3333, 0.3278], ["H", 0.1667, 0.6667, 0.3068], ["H", 0.3333, 0.0, 0.3068], ["H", 0.1667, 0.1667, 0.3068], ["H", 0.3333, 0.5, 0.3068], ["H", 0.5, 0.8333, 0.3068], ["H", 0.5, 0.3333, 0.3068], ["H", 0.6667, 0.6667, 0.3068], ["H", 0.8333, 0.0, 0.3068], ["H", 0.6667, 0.1667, 0.3068], ["H", 0.8333, 0.5, 0.3068], ["H", 0.0, 0.8333, 0.3068], ["H", 0.0, 0.3333, 0.3068], ["Si", 0.0001, 0.4953, 0.0003], ["Si", 0.1607, 0.8313, 0.9985], ["Si", 0.9988, 0.9987, 0.0001], ["Si", 0.1642, 0.335, 0.0004], ["Si", 0.3372, 0.6711, 0.0002], ["Si", 0.334, 0.1651, 0.9989], ["Si", 0.5039, 0.5043, 0.998], ["Si", 0.6638, 0.8339, 0.0012], ["Si", 0.5002, 0.9957, 0.0005], ["Si", 0.6672, 0.3319, 0.9994], ["Si", 0.8352, 0.6673, 0.001], ["Si", 0.8381, 0.1703, 0.0007], ["C", 0.1662, 0.6665, 0.011], ["C", 0.3322, 0.9978, 0.0111], ["C", 0.1675, 0.1672, 0.0111], ["C", 0.335, 0.5012, 0.0111], ["C", 0.4998, 0.8332, 0.0142], ["C", 0.5001, 0.3341, 0.0109], ["C", 0.6675, 0.6678, 0.0123], ["C", 0.8333, 0.0006, 0.012], ["C", 0.6669, 0.1655, 0.0117], ["C", 0.8336, 0.4983, 0.0119], ["C", 0.0, 0.8344, 0.0132], ["C", 0.0008, 0.3335, 0.0142], ["Si", 0.1666, 0.6668, 0.0489], ["Si", 0.3328, 0.9993, 0.0489], ["Si", 0.167, 0.1667, 0.049], ["Si", 0.3339, 0.5004, 0.0489], ["Si", 0.4998, 0.8332, 0.0503], ["Si", 0.4999, 0.3336, 0.0488], ["Si", 0.6664, 0.6667, 0.0494], ["Si", 0.8334, 0.0, 0.0495], ["Si", 0.6667, 0.1665, 0.0493], ["Si", 0.8333, 0.4994, 0.0493], ["Si", 0.0002, 0.8337, 0.0497], ["Si", 0.0002, 0.3335, 0.0502], ["C", 0.1667, 0.5, 0.0617], ["C", 0.3333, 0.8333, 0.0617], ["C", 0.1667, 1.0, 0.0617], ["C", 0.3333, 0.3333, 0.0617], ["C", 0.5, 0.6667, 0.0617], ["C", 0.5, 0.1667, 0.0617], ["C", 0.6667, 0.5, 0.0617], ["C", 0.8333, 0.8333, 0.0617], ["C", 0.6667, 1.0, 0.0617], ["C", 0.8333, 0.3333, 0.0617], ["C", 0.0, 0.6667, 0.0617], ["C", 0.0, 0.1667, 0.0617], ["Si", 0.1667, 0.5, 0.0988], ["Si", 0.3333, 0.8333, 0.0988], ["Si", 0.1667, 1.0, 0.0988], ["Si", 0.3333, 0.3333, 0.0988], ["Si", 0.5, 0.6667, 0.0988], ["Si", 0.5, 0.1667, 0.0988], ["Si", 0.6667, 0.5, 0.0988], ["Si", 0.8333, 0.8333, 0.0988], ["Si", 0.6667, 1.0, 0.0988], ["Si", 0.8333, 0.3333, 0.0988], ["Si", 0.0, 0.6667, 0.0988], ["Si", 0.0, 0.1667, 0.0988], ["C", 0.1667, 0.6667, 0.1112], ["C", 0.3333, 0.0, 0.1112], ["C", 0.1667, 0.1667, 0.1112], ["C", 0.3333, 0.5, 0.1112], ["C", 0.5, 0.8333, 0.1112], ["C", 0.5, 0.3333, 0.1112], ["C", 0.6667, 0.6667, 0.1112], ["C", 0.8333, 0.0, 0.1112], ["C", 0.6667, 0.1667, 0.1112], ["C", 0.8333, 0.5, 0.1112], ["C", 0.0, 0.8333, 0.1112], ["C", 0.0, 0.3333, 0.1112], ["Si", 0.1667, 0.6667, 0.1482], ["Si", 0.3333, 0.0, 0.1482], ["Si", 0.1667, 0.1667, 0.1482], ["Si", 0.3333, 0.5, 0.1482], ["Si", 0.5, 0.8333, 0.1482], ["Si", 0.5, 0.3333, 0.1482], ["Si", 0.6667, 0.6667, 0.1482], ["Si", 0.8333, 0.0, 0.1482], ["Si", 0.6667, 0.1667, 0.1482], ["Si", 0.8333, 0.5, 0.1482], ["Si", 0.0, 0.8333, 0.1482], ["Si", 0.0, 0.3333, 0.1482], ["C", 1.0, 0.5, 0.1605], ["C", 0.1667, 0.8333, 0.1605], ["C", 0.0, 0.0, 0.1605], ["C", 0.1667, 0.3333, 0.1605], ["C", 0.3333, 0.6667, 0.1605], ["C", 0.3333, 0.1667, 0.1605], ["C", 0.5, 0.5, 0.1605], ["C", 0.6667, 0.8333, 0.1605], ["C", 0.5, 1.0, 0.1605], ["C", 0.6667, 0.3333, 0.1605], ["C", 0.8333, 0.6667, 0.1605], ["C", 0.8333, 0.1667, 0.1605], ["Si", 1.0, 0.5, 0.1976], ["Si", 0.1667, 0.8333, 0.1976], ["Si", 0.0, 0.0, 0.1976], ["Si", 0.1667, 0.3333, 0.1976], ["Si", 0.3333, 0.6667, 0.1976], ["Si", 0.3333, 0.1667, 0.1976], ["Si", 0.5, 0.5, 0.1976], ["Si", 0.6667, 0.8333, 0.1976], ["Si", 0.5, 1.0, 0.1976], ["Si", 0.6667, 0.3333, 0.1976], ["Si", 0.8333, 0.6667, 0.1976], ["Si", 0.8333, 0.1667, 0.1976], ["C", 0.1667, 0.6667, 0.21], ["C", 0.3333, 0.0, 0.21], ["C", 0.1667, 0.1667, 0.21], ["C", 0.3333, 0.5, 0.21], ["C", 0.5, 0.8333, 0.21], ["C", 0.5, 0.3333, 0.21], ["C", 0.6667, 0.6667, 0.21], ["C", 0.8333, 0.0, 0.21], ["C", 0.6667, 0.1667, 0.21], ["C", 0.8333, 0.5, 0.21], ["C", 0.0, 0.8333, 0.21], ["C", 0.0, 0.3333, 0.21], ["H", 0.1667, 0.6667, 0.231], ["H", 0.3333, 0.0, 0.231], ["H", 0.1667, 0.1667, 0.231], ["H", 0.3333, 0.5, 0.231], ["H", 0.5, 0.8333, 0.231], ["H", 0.5, 0.3333, 0.231], ["H", 0.6667, 0.6667, 0.231], ["H", 0.8333, 0.0, 0.231], ["H", 0.6667, 0.1667, 0.231], ["H", 0.8333, 0.5, 0.231], ["H", 0.0, 0.8333, 0.231], ["H", 0.0, 0.3333, 0.231], ["Ta", 0.3063, 0.1128, 0.8426], ["O", 0.624, 0.4357, 0.8343], ["O", 0.7456, 0.4784, 0.9277], ["O", 0.6946, 0.8284, 0.5693], ["P", 0.5596, 0.4956, 0.7277], ["P", 0.2895, 0.7989, 0.6842], ["O", 0.9088, 0.3779, 0.7998], ["O", 0.5035, 0.9721, 0.9683], ["O", 0.1728, 0.8113, 0.5701], ["O", 0.5257, 0.3485, 0.61], ["O", 0.0493, 0.6961, 0.8369], ["O", 0.9999, 0.4963, 0.6609], ["O", 0.1417, 0.3267, 0.5706], ["O", 0.9863, 0.7223, 0.6528], ["P", 0.7462, 0.2882, 0.8004], ["O", 0.43, 0.2209, 0.8108], ["O", 0.9668, 0.2205, 0.609], ["O", 0.9167, 0.2872, 0.7533], ["O", 0.2301, 0.2836, 0.6139], ["P", 0.3386, 0.1858, 0.9366], ["O", 0.7612, 0.3972, 0.872], ["O", 0.9974, 0.4662, 0.9683], ["O", 0.1681, 0.4871, 0.6087], ["O", 0.4185, 0.4759, 0.6612], ["O", 0.473, 0.2669, 0.6648], ["O", 0.4028, 0.774, 0.7703], ["O", 0.1206, 0.9898, 0.6376], ["P", 0.8299, 0.8269, 0.5829], ["O", 0.2056, 0.2783, 0.7925], ["P", 0.1597, 0.2302, 0.8216], ["Ta", 0.9767, 0.8367, 0.9463], ["O", 0.9779, 0.5708, 0.6146], ["O", 0.9658, 0.9664, 0.57], ["O", 0.5191, 0.5207, 0.9664], ["O", 0.5116, 0.8313, 0.9268], ["O", 0.9971, 0.3273, 0.9267], ["O", 0.7691, 0.2882, 0.6097], ["P", 0.6524, 0.3282, 0.852], ["O", 0.3049, 0.2876, 0.6986], ["O", 0.516, 0.0143, 0.5712], ["O", 0.9007, 0.1108, 0.7821], ["O", 0.6692, 0.3255, 0.9676], ["O", 0.6403, 0.3409, 0.568], ["O", 0.4211, 0.883, 0.6988], ["P", 0.1369, 0.8658, 0.643], ["P", 0.5066, 0.341, 0.5816], ["O", 0.3427, 0.0566, 0.9222], ["O", 0.4204, 0.5213, 0.7249], ["P", 0.8005, 0.1272, 0.7616], ["O", 0.2815, 0.2928, 0.8425], ["O", 0.4952, 0.0803, 0.6177], ["O", 0.0228, 0.5259, 0.5692], ["O", 0.843, 0.6732, 0.9692], ["O", 0.6941, 0.5931, 0.7408], ["O", 0.2295, 0.2193, 0.9279], ["P", 0.1808, 0.7707, 0.8216], ["O", 0.3358, 0.1513, 0.9668], ["O", 0.1973, 0.8073, 0.622], ["Ta", 0.052, 0.3239, 0.7833], ["P", 0.1422, 0.3356, 0.6018], ["O", 0.0852, 0.8855, 0.9147], ["O", 0.4248, 0.8198, 0.6061], ["O", 0.8011, 0.7698, 0.9278], ["O", 0.5766, 0.4593, 0.698], ["O", 0.6717, 0.2019, 0.9247], ["O", 0.1426, 0.6729, 0.6987], ["O", 0.6859, 0.1819, 0.6602], ["O", 0.2905, 0.7064, 0.8187], ["O", 0.1383, 0.4243, 0.6915], ["O", 0.8314, 0.693, 0.5691], ["P", 0.2352, 0.9448, 0.9001], ["P", 0.9291, 0.5647, 0.6424], ["O", 0.4451, 0.3355, 0.7397], ["O", 0.1313, 0.8272, 0.967], ["P", 0.135, 0.5461, 0.68], ["P", 0.5207, 0.976, 0.6013], ["O", 0.6729, 0.3748, 0.7903], ["O", 0.8665, 0.1936, 0.9689], ["P", 0.4394, 0.378, 0.6778], ["O", 0.1388, 0.3367, 0.9686], ["O", 0.5063, 0.4819, 0.794], ["P", 0.6591, 0.3183, 0.9364], ["O", 0.3693, 0.2023, 0.57], ["O", 0.1779, 0.5311, 0.7805], ["O", 0.2772, 0.8406, 0.8924], ["O", 0.6928, 0.0271, 0.6054], ["O", 0.6398, 0.8359, 0.9691], ["O", 0.5008, 0.4737, 0.5691], ["O", 0.1202, 0.0685, 0.824], ["Ta", 0.1745, 0.6653, 0.5938], ["O", 0.8287, 0.1891, 0.5688], ["O", 0.282, 0.9352, 0.8288], ["Ta", 0.6146, 0.2602, 0.6405], ["P", 0.5437, 0.383, 0.8063], ["O", 0.3089, 0.6544, 0.5686], ["P", 0.8167, 0.1888, 0.5991], ["Ta", 0.6345, 0.5809, 0.9334], ["O", 0.3658, 0.7011, 0.9683], ["P", 0.2758, 0.6965, 0.7866], ["O", 0.2395, 0.8933, 0.6682], ["O", 0.8264, 0.8206, 0.6112], ["O", 0.229, 0.0405, 0.8773], ["O", 0.0433, 0.2739, 0.8235], ["O", 0.7124, 0.0191, 0.7423], ["O", 0.992, 0.9877, 0.9676], ["P", 0.5041, 0.8364, 0.955], ["O", 0.6905, 0.1543, 0.7824], ["O", 0.1761, 0.2962, 0.7418], ["O", 0.5279, 0.5572, 0.9069], ["O", 0.5016, 0.311, 0.9324], ["P", 0.3103, 0.3484, 0.7276], ["O", 0.1669, 0.7624, 0.7896], ["O", 0.4975, 0.2082, 0.86], ["P", 0.0003, 0.33, 0.9548], ["O", 0.6917, 0.242, 0.8291], ["O", 0.7679, 0.4732, 0.6461], ["O", 0.2732, 0.6711, 0.6641]]}, "structure_after_r2scan": {"lattice_angstrom": [[9.228, 5.328, 0.0], [-9.228, 5.328, 0.0], [0.0, 0.0, 50.956]], "sites_fractional": [["Si", 0.0041, 0.5055, 0.538], ["Si", 0.1664, 0.8289, 0.5385], ["Si", 0.9954, 0.9952, 0.5381], ["Si", 0.1618, 0.3329, 0.539], ["Si", 0.3284, 0.6643, 0.5378], ["Si", 0.3364, 0.1699, 0.5378], ["Si", 0.4986, 0.4972, 0.5366], ["Si", 0.668, 0.832, 0.5373], ["Si", 0.501, 0.0003, 0.5391], ["Si", 0.6635, 0.3349, 0.5362], ["Si", 0.8329, 0.6687, 0.5371], ["Si", 0.8324, 0.1713, 0.5371], ["C", 0.1672, 0.6678, 0.524], ["C", 0.3337, 0.0004, 0.5271], ["C", 0.1648, 0.1653, 0.5276], ["C", 0.3312, 0.4976, 0.5263], ["C", 0.5003, 0.8331, 0.5269], ["C", 0.4981, 0.333, 0.5236], ["C", 0.6646, 0.665, 0.5249], ["C", 0.8327, 0.0027, 0.5257], ["C", 0.6645, 0.1671, 0.5256], ["C", 0.8333, 0.5012, 0.5261], ["C", 0.0013, 0.8333, 0.5254], ["C", 0.9995, 0.3352, 0.5255], ["Si", 0.1665, 0.6668, 0.488], ["Si", 0.3334, 0.9998, 0.489], ["Si", 0.1661, 0.1661, 0.4891], ["Si", 0.3324, 0.4992, 0.4887], ["Si", 0.4999, 0.8333, 0.4889], ["Si", 0.4994, 0.3331, 0.4875], ["Si", 0.6659, 0.666, 0.4881], ["Si", 0.8333, 0.0007, 0.4885], ["Si", 0.6658, 0.1663, 0.4884], ["Si", 0.8337, 0.5006, 0.4886], ["Si", 0.0006, 0.8332, 0.4885], ["Si", 0.0003, 0.334, 0.4885], ["C", 0.1667, 0.5, 0.4761], ["C", 0.3333, 0.8333, 0.4761], ["C", 0.1667, 1.0, 0.4761], ["C", 0.3333, 0.3333, 0.4761], ["C", 0.5, 0.6667, 0.4761], ["C", 0.5, 0.1667, 0.4761], ["C", 0.6667, 0.5, 0.4761], ["C", 0.8333, 0.8333, 0.4761], ["C", 0.6667, 1.0, 0.4761], ["C", 0.8333, 0.3333, 0.4761], ["C", 0.0, 0.6667, 0.4761], ["C", 0.0, 0.1667, 0.4761], ["Si", 0.1667, 0.5, 0.439], ["Si", 0.3333, 0.8333, 0.439], ["Si", 0.1667, 1.0, 0.439], ["Si", 0.3333, 0.3333, 0.439], ["Si", 0.5, 0.6667, 0.439], ["Si", 0.5, 0.1667, 0.439], ["Si", 0.6667, 0.5, 0.439], ["Si", 0.8333, 0.8333, 0.439], ["Si", 0.6667, 1.0, 0.439], ["Si", 0.8333, 0.3333, 0.439], ["Si", 0.0, 0.6667, 0.439], ["Si", 0.0, 0.1667, 0.439], ["C", 0.1667, 0.6667, 0.4266], ["C", 0.3333, 0.0, 0.4266], ["C", 0.1667, 0.1667, 0.4266], ["C", 0.3333, 0.5, 0.4266], ["C", 0.5, 0.8333, 0.4266], ["C", 0.5, 0.3333, 0.4266], ["C", 0.6667, 0.6667, 0.4266], ["C", 0.8333, 0.0, 0.4266], ["C", 0.6667, 0.1667, 0.4266], ["C", 0.8333, 0.5, 0.4266], ["C", 0.0, 0.8333, 0.4266], ["C", 0.0, 0.3333, 0.4266], ["Si", 0.1667, 0.6667, 0.3896], ["Si", 0.3333, 0.0, 0.3896], ["Si", 0.1667, 0.1667, 0.3896], ["Si", 0.3333, 0.5, 0.3896], ["Si", 0.5, 0.8333, 0.3896], ["Si", 0.5, 0.3333, 0.3896], ["Si", 0.6667, 0.6667, 0.3896], ["Si", 0.8333, 0.0, 0.3896], ["Si", 0.6667, 0.1667, 0.3896], ["Si", 0.8333, 0.5, 0.3896], ["Si", 0.0, 0.8333, 0.3896], ["Si", 0.0, 0.3333, 0.3896], ["C", 1.0, 0.5, 0.3773], ["C", 0.1667, 0.8333, 0.3773], ["C", 0.0, 0.0, 0.3773], ["C", 0.1667, 0.3333, 0.3773], ["C", 0.3333, 0.6667, 0.3773], ["C", 0.3333, 0.1667, 0.3773], ["C", 0.5, 0.5, 0.3773], ["C", 0.6667, 0.8333, 0.3773], ["C", 0.5, 1.0, 0.3773], ["C", 0.6667, 0.3333, 0.3773], ["C", 0.8333, 0.6667, 0.3773], ["C", 0.8333, 0.1667, 0.3773], ["Si", 1.0, 0.5, 0.3402], ["Si", 0.1667, 0.8333, 0.3402], ["Si", 0.0, 0.0, 0.3402], ["Si", 0.1667, 0.3333, 0.3402], ["Si", 0.3333, 0.6667, 0.3402], ["Si", 0.3333, 0.1667, 0.3402], ["Si", 0.5, 0.5, 0.3402], ["Si", 0.6667, 0.8333, 0.3402], ["Si", 0.5, 1.0, 0.3402], ["Si", 0.6667, 0.3333, 0.3402], ["Si", 0.8333, 0.6667, 0.3402], ["Si", 0.8333, 0.1667, 0.3402], ["C", 0.1667, 0.6667, 0.3278], ["C", 0.3333, 0.0, 0.3278], ["C", 0.1667, 0.1667, 0.3278], ["C", 0.3333, 0.5, 0.3278], ["C", 0.5, 0.8333, 0.3278], ["C", 0.5, 0.3333, 0.3278], ["C", 0.6667, 0.6667, 0.3278], ["C", 0.8333, 0.0, 0.3278], ["C", 0.6667, 0.1667, 0.3278], ["C", 0.8333, 0.5, 0.3278], ["C", 0.0, 0.8333, 0.3278], ["C", 0.0, 0.3333, 0.3278], ["H", 0.1667, 0.6667, 0.3068], ["H", 0.3333, 0.0, 0.3068], ["H", 0.1667, 0.1667, 0.3068], ["H", 0.3333, 0.5, 0.3068], ["H", 0.5, 0.8333, 0.3068], ["H", 0.5, 0.3333, 0.3068], ["H", 0.6667, 0.6667, 0.3068], ["H", 0.8333, 0.0, 0.3068], ["H", 0.6667, 0.1667, 0.3068], ["H", 0.8333, 0.5, 0.3068], ["H", 0.0, 0.8333, 0.3068], ["H", 0.0, 0.3333, 0.3068], ["Si", 0.0, 0.4963, 1.0], ["Si", 0.1613, 0.8335, 0.9988], ["Si", 0.9995, 0.0008, 0.0006], ["Si", 0.1649, 0.3354, 0.0004], ["Si", 0.3363, 0.6713, 0.0003], ["Si", 0.3351, 0.164, 0.9995], ["Si", 0.5036, 0.5039, 0.9986], ["Si", 0.6642, 0.8324, 0.0015], ["Si", 0.5015, 0.9969, 0.0007], ["Si", 0.6649, 0.3341, 0.999], ["Si", 0.837, 0.6714, 0.0], ["Si", 0.8385, 0.1717, 0.0002], ["C", 0.1659, 0.6673, 0.011], ["C", 0.3335, 0.9975, 0.0117], ["C", 0.169, 0.1685, 0.0113], ["C", 0.3348, 0.502, 0.0112], ["C", 0.5005, 0.8335, 0.0142], ["C", 0.4991, 0.334, 0.0115], ["C", 0.6687, 0.668, 0.0124], ["C", 0.8324, 0.0014, 0.0119], ["C", 0.6676, 0.168, 0.0112], ["C", 0.8337, 0.5006, 0.0112], ["C", 0.0003, 0.8358, 0.0133], ["C", 0.0009, 0.3342, 0.0141], ["Si", 0.1663, 0.6667, 0.0488], ["Si", 0.333, 0.999, 0.049], ["Si", 0.1673, 0.167, 0.049], ["Si", 0.3337, 0.5003, 0.0489], ["Si", 0.4998, 0.8331, 0.0502], ["Si", 0.4997, 0.3335, 0.0488], ["Si", 0.667, 0.6667, 0.0493], ["Si", 0.833, 0.0002, 0.0493], ["Si", 0.6669, 0.167, 0.049], ["Si", 0.8333, 0.4999, 0.0488], ["Si", 1.0, 0.8337, 0.0496], ["Si", 0.0, 0.3335, 0.05], ["C", 0.1667, 0.5, 0.0617], ["C", 0.3333, 0.8333, 0.0617], ["C", 0.1667, 1.0, 0.0617], ["C", 0.3333, 0.3333, 0.0617], ["C", 0.5, 0.6667, 0.0617], ["C", 0.5, 0.1667, 0.0617], ["C", 0.6667, 0.5, 0.0617], ["C", 0.8333, 0.8333, 0.0617], ["C", 0.6667, 1.0, 0.0617], ["C", 0.8333, 0.3333, 0.0617], ["C", 0.0, 0.6667, 0.0617], ["C", 0.0, 0.1667, 0.0617], ["Si", 0.1667, 0.5, 0.0988], ["Si", 0.3333, 0.8333, 0.0988], ["Si", 0.1667, 1.0, 0.0988], ["Si", 0.3333, 0.3333, 0.0988], ["Si", 0.5, 0.6667, 0.0988], ["Si", 0.5, 0.1667, 0.0988], ["Si", 0.6667, 0.5, 0.0988], ["Si", 0.8333, 0.8333, 0.0988], ["Si", 0.6667, 1.0, 0.0988], ["Si", 0.8333, 0.3333, 0.0988], ["Si", 0.0, 0.6667, 0.0988], ["Si", 0.0, 0.1667, 0.0988], ["C", 0.1667, 0.6667, 0.1112], ["C", 0.3333, 0.0, 0.1112], ["C", 0.1667, 0.1667, 0.1112], ["C", 0.3333, 0.5, 0.1112], ["C", 0.5, 0.8333, 0.1112], ["C", 0.5, 0.3333, 0.1112], ["C", 0.6667, 0.6667, 0.1112], ["C", 0.8333, 0.0, 0.1112], ["C", 0.6667, 0.1667, 0.1112], ["C", 0.8333, 0.5, 0.1112], ["C", 0.0, 0.8333, 0.1112], ["C", 0.0, 0.3333, 0.1112], ["Si", 0.1667, 0.6667, 0.1482], ["Si", 0.3333, 0.0, 0.1482], ["Si", 0.1667, 0.1667, 0.1482], ["Si", 0.3333, 0.5, 0.1482], ["Si", 0.5, 0.8333, 0.1482], ["Si", 0.5, 0.3333, 0.1482], ["Si", 0.6667, 0.6667, 0.1482], ["Si", 0.8333, 0.0, 0.1482], ["Si", 0.6667, 0.1667, 0.1482], ["Si", 0.8333, 0.5, 0.1482], ["Si", 0.0, 0.8333, 0.1482], ["Si", 0.0, 0.3333, 0.1482], ["C", 1.0, 0.5, 0.1605], ["C", 0.1667, 0.8333, 0.1605], ["C", 0.0, 0.0, 0.1605], ["C", 0.1667, 0.3333, 0.1605], ["C", 0.3333, 0.6667, 0.1605], ["C", 0.3333, 0.1667, 0.1605], ["C", 0.5, 0.5, 0.1605], ["C", 0.6667, 0.8333, 0.1605], ["C", 0.5, 1.0, 0.1605], ["C", 0.6667, 0.3333, 0.1605], ["C", 0.8333, 0.6667, 0.1605], ["C", 0.8333, 0.1667, 0.1605], ["Si", 1.0, 0.5, 0.1976], ["Si", 0.1667, 0.8333, 0.1976], ["Si", 0.0, 0.0, 0.1976], ["Si", 0.1667, 0.3333, 0.1976], ["Si", 0.3333, 0.6667, 0.1976], ["Si", 0.3333, 0.1667, 0.1976], ["Si", 0.5, 0.5, 0.1976], ["Si", 0.6667, 0.8333, 0.1976], ["Si", 0.5, 1.0, 0.1976], ["Si", 0.6667, 0.3333, 0.1976], ["Si", 0.8333, 0.6667, 0.1976], ["Si", 0.8333, 0.1667, 0.1976], ["C", 0.1667, 0.6667, 0.21], ["C", 0.3333, 0.0, 0.21], ["C", 0.1667, 0.1667, 0.21], ["C", 0.3333, 0.5, 0.21], ["C", 0.5, 0.8333, 0.21], ["C", 0.5, 0.3333, 0.21], ["C", 0.6667, 0.6667, 0.21], ["C", 0.8333, 0.0, 0.21], ["C", 0.6667, 0.1667, 0.21], ["C", 0.8333, 0.5, 0.21], ["C", 0.0, 0.8333, 0.21], ["C", 0.0, 0.3333, 0.21], ["H", 0.1667, 0.6667, 0.231], ["H", 0.3333, 0.0, 0.231], ["H", 0.1667, 0.1667, 0.231], ["H", 0.3333, 0.5, 0.231], ["H", 0.5, 0.8333, 0.231], ["H", 0.5, 0.3333, 0.231], ["H", 0.6667, 0.6667, 0.231], ["H", 0.8333, 0.0, 0.231], ["H", 0.6667, 0.1667, 0.231], ["H", 0.8333, 0.5, 0.231], ["H", 0.0, 0.8333, 0.231], ["H", 0.0, 0.3333, 0.231], ["Ta", 0.3278, 0.0789, 0.8434], ["O", 0.644, 0.3984, 0.8344], ["O", 0.7159, 0.4913, 0.9287], ["O", 0.6929, 0.8272, 0.5694], ["P", 0.5705, 0.5003, 0.729], ["P", 0.2679, 0.8109, 0.6874], ["O", 0.9334, 0.3432, 0.7995], ["O", 0.5099, 0.9726, 0.9685], ["O", 0.1691, 0.8104, 0.5703], ["O", 0.5233, 0.3487, 0.61], ["O", 0.0488, 0.6647, 0.8353], ["O", 0.0044, 0.505, 0.6601], ["O", 0.1403, 0.3242, 0.5709], ["O", 0.9786, 0.7247, 0.6517], ["P", 0.7715, 0.2533, 0.8011], ["O", 0.4529, 0.1802, 0.8112], ["O", 0.9651, 0.2194, 0.6091], ["O", 0.9293, 0.251, 0.7532], ["O", 0.2287, 0.2853, 0.6146], ["P", 0.3295, 0.1476, 0.9371], ["O", 0.7801, 0.3663, 0.8729], ["O", 0.9986, 0.4679, 0.968], ["O", 0.164, 0.4858, 0.6087], ["O", 0.4183, 0.4852, 0.6632], ["O", 0.475, 0.2761, 0.665], ["O", 0.4386, 0.7376, 0.7781], ["O", 0.1171, 0.9884, 0.6337], ["P", 0.8277, 0.8251, 0.583], ["O", 0.2248, 0.2335, 0.7909], ["P", 0.1801, 0.1894, 0.8201], ["Ta", 0.9893, 0.8564, 0.9452], ["O", 0.9725, 0.5708, 0.6139], ["O", 0.9638, 0.9647, 0.5702], ["O", 0.5187, 0.5197, 0.9671], ["O", 0.5166, 0.831, 0.9272], ["O", 0.0088, 0.3353, 0.9262], ["O", 0.7682, 0.2877, 0.6105], ["P", 0.6743, 0.2937, 0.8526], ["O", 0.3098, 0.2923, 0.6999], ["O", 0.5142, 0.0124, 0.5714], ["O", 0.9238, 0.0748, 0.7808], ["O", 0.6537, 0.3337, 0.9673], ["O", 0.6392, 0.3391, 0.5683], ["O", 0.3852, 0.901, 0.7047], ["P", 0.1304, 0.8662, 0.6419], ["P", 0.5058, 0.3401, 0.5816], ["O", 0.344, 0.0186, 0.9251], ["O", 0.4274, 0.5217, 0.7275], ["P", 0.8175, 0.091, 0.7618], ["O", 0.3019, 0.2557, 0.8413], ["O", 0.4938, 0.0811, 0.6176], ["O", 0.0203, 0.5238, 0.5692], ["O", 0.847, 0.6903, 0.9681], ["O", 0.7044, 0.5976, 0.7416], ["O", 0.1953, 0.1441, 0.9294], ["P", 0.1887, 0.7342, 0.8226], ["O", 0.3437, 0.1421, 0.9678], ["O", 0.1959, 0.8013, 0.6229], ["Ta", 0.0752, 0.2887, 0.7819], ["P", 0.1401, 0.3347, 0.6021], ["O", 0.0876, 0.85, 0.9142], ["O", 0.4253, 0.8199, 0.6066], ["O", 0.8153, 0.8012, 0.9272], ["O", 0.5823, 0.4667, 0.6986], ["O", 0.6888, 0.2321, 0.9251], ["O", 0.1146, 0.6802, 0.6991], ["O", 0.6771, 0.1793, 0.6611], ["O", 0.2896, 0.6594, 0.8229], ["O", 0.1265, 0.4373, 0.6952], ["O", 0.83, 0.6917, 0.5693], ["P", 0.2417, 0.9101, 0.9013], ["P", 0.9265, 0.5667, 0.6419], ["O", 0.4588, 0.336, 0.7401], ["O", 0.134, 0.8351, 0.9674], ["P", 0.1269, 0.5575, 0.6823], ["P", 0.5192, 0.9758, 0.6016], ["O", 0.696, 0.3373, 0.7907], ["O", 0.8689, 0.1966, 0.9683], ["P", 0.4443, 0.3872, 0.6788], ["O", 0.1411, 0.3384, 0.9686], ["O", 0.5254, 0.4393, 0.7939], ["P", 0.6452, 0.3293, 0.936], ["O", 0.3683, 0.2017, 0.5701], ["O", 0.2038, 0.497, 0.7824], ["O", 0.2822, 0.8037, 0.8945], ["O", 0.6915, 0.027, 0.6056], ["O", 0.6355, 0.8231, 0.969], ["O", 0.5005, 0.4731, 0.5692], ["O", 0.1402, 0.0294, 0.8238], ["Ta", 0.1711, 0.6644, 0.5939], ["O", 0.8268, 0.1907, 0.5692], ["O", 0.2941, 0.8959, 0.831], ["Ta", 0.6119, 0.2609, 0.6409], ["P", 0.5648, 0.3426, 0.8065], ["O", 0.3076, 0.6551, 0.5689], ["P", 0.8147, 0.1886, 0.5995], ["Ta", 0.6388, 0.6207, 0.9358], ["O", 0.3634, 0.7026, 0.9682], ["P", 0.2993, 0.6588, 0.7909], ["O", 0.2257, 0.9002, 0.668], ["O", 0.8225, 0.8181, 0.6112], ["O", 0.2498, 0.0132, 0.8786], ["O", 0.0676, 0.2382, 0.8219], ["O", 0.7269, 0.9838, 0.7428], ["O", 0.9945, 0.9966, 0.9685], ["P", 0.5033, 0.8347, 0.9553], ["O", 0.7128, 0.1149, 0.7841], ["O", 0.1887, 0.29, 0.744], ["O", 0.5196, 0.5738, 0.9106], ["O", 0.4772, 0.2844, 0.93], ["P", 0.3235, 0.3483, 0.7291], ["O", 0.1947, 0.7305, 0.7906], ["O", 0.52, 0.1713, 0.8603], ["P", 0.0037, 0.3332, 0.9544], ["O", 0.7214, 0.2123, 0.8302], ["O", 0.7661, 0.4727, 0.6463], ["O", 0.2731, 0.6866, 0.6691]]}, "definitions": "The barrier for holes is the channel's valence edge less the insulator's, and that for electrons is the insulator's conduction edge less the channel's. By our own rule, the glass's valence edge passes over one filled level for every 20 anions, which in oxides usually puts it 0.2 to 0.7 eV under the highest, and with nitrogen can put it further. Its conduction edge passes over up to as many empty levels that are spread over fewer than ten atoms.", "run_times": ["r²SCAN and HSE06 on the channel's crystal (8 atoms): 8 s on 16 vCPUs (Intel Xeon).", "melt, quench and vibrations of the glass with PET-MAD, 6 runs (105 atoms): 1,913 to 1,965 s each on 4 vCPUs (AMD EPYC).", "r²SCAN relaxation of the glass in the DFT code, 6 runs (105 atoms): 298 to 914 s each on 16 vCPUs (AMD EPYC, Intel Xeon).", "levels of the glass in the DFT code, once with HSE06 and twice with dielectric-dependent PBE0, 6 runs (105 atoms): 235 to 437 s each on 16 vCPUs (AMD EPYC, Intel Xeon).", "melt and quench of the insulator on the channel with PET-MAD, 10 runs (285 atoms): 1,349 to 1,845 s each on 16 vCPUs (AMD EPYC).", "r²SCAN relaxation of the stack in the DFT code, 10 runs (381 atoms): 317 to 1,799 s each on 16 vCPUs (Intel Xeon)."]}